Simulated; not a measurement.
{"formula": "TaS3", "space_group": "P2_1/m", "property": "Raman spectrum", "method": {"name": "harmonic modes at Γ, from force constants by displacements in r²SCAN+rVV10", "program": "The DFT code, with our own scripts for the modes and their symmetries", "known_error": "In our tests on 8 metals, half of 23 measured Raman lines were met within 2.1%, but three were 13 to 15% off."}, "notes": ["Only a few kinds of bond are examined in naming a mode's motion, so it may also stretch others.", "The lines' areas aren't calculated.", "The k-points can move a metal's low modes far: in our tests a denser mesh raised one by half in one metal, and made a large imaginary one real in another.", "The values leave out spin–orbit coupling."], "caution": "Some of these results are doubtful; see the notes after them.", "values": {"lines_allowed_by_symmetry": 36, "strongest_line_cm-1": null, "strongest_line_percent_of_area": null, "strongest_line_efficiency_1e-9_per_cm_per_sr": null, "total_efficiency_1e-9_per_cm_per_sr": null, "lines": [{"frequency_cm-1": 44, "symmetry": "Ag", "kinetic_energy_and_motion": "Ta 64%, S 36%"}, {"frequency_cm-1": 60, "symmetry": "Bg", "kinetic_energy_and_motion": "Ta 74%, S 26%"}, {"frequency_cm-1": 60, "symmetry": "Ag", "kinetic_energy_and_motion": "Ta 71%, S 29%"}, {"frequency_cm-1": 84, "symmetry": "Bg", "kinetic_energy_and_motion": "Ta 68%, S 32%"}, {"frequency_cm-1": 92, "symmetry": "Bg", "kinetic_energy_and_motion": "Ta 75%, S 25%"}, {"frequency_cm-1": 102, "symmetry": "Ag", "kinetic_energy_and_motion": "Ta 70%, S 30%"}, {"frequency_cm-1": 110, "symmetry": "Ag", "kinetic_energy_and_motion": "Ta 69%, S 31%"}, {"frequency_cm-1": 126, "symmetry": "Ag", "kinetic_energy_and_motion": "Ta 74%, S 26%"}, {"frequency_cm-1": 139, "symmetry": "Ag", "kinetic_energy_and_motion": "Ta 76%, S 24%"}, {"frequency_cm-1": 163, "symmetry": "Ag", "kinetic_energy_and_motion": "S 79%, Ta 21%"}, {"frequency_cm-1": 169, "symmetry": "Ag", "kinetic_energy_and_motion": "S 75%, Ta 25%"}, {"frequency_cm-1": 199, "symmetry": "Ag", "kinetic_energy_and_motion": "S 91%"}, {"frequency_cm-1": 202, "symmetry": "Bg", "kinetic_energy_and_motion": "S 92%; stretches Ta–S"}, {"frequency_cm-1": 231, "symmetry": "Bg", "kinetic_energy_and_motion": "S 98%; turns S₂ groups"}, {"frequency_cm-1": 242, "symmetry": "Bg", "kinetic_energy_and_motion": "S 95%"}, {"frequency_cm-1": 245, "symmetry": "Bg", "kinetic_energy_and_motion": "S 97%"}, {"frequency_cm-1": 252, "symmetry": "Ag", "kinetic_energy_and_motion": "S 84%, Ta 16%"}, {"frequency_cm-1": 258, "symmetry": "Bg", "kinetic_energy_and_motion": "S 94%; stretches Ta–S"}, {"frequency_cm-1": 259, "symmetry": "Ag", "kinetic_energy_and_motion": "S 92%"}, {"frequency_cm-1": 267, "symmetry": "Bg", "kinetic_energy_and_motion": "S 83%, Ta 17%; shifts S₂ groups"}, {"frequency_cm-1": 272, "symmetry": "Bg", "kinetic_energy_and_motion": "S 80%, Ta 20%; stretches Ta–S"}, {"frequency_cm-1": 273, "symmetry": "Ag", "kinetic_energy_and_motion": "S 96%"}, {"frequency_cm-1": 296, "symmetry": "Ag", "kinetic_energy_and_motion": "S 84%, Ta 16%; shifts S₂ groups"}, {"frequency_cm-1": 304, "symmetry": "Bg", "kinetic_energy_and_motion": "S 89%; stretches Ta–S"}, {"frequency_cm-1": 311, "symmetry": "Bg", "kinetic_energy_and_motion": "S 90%; stretches Ta–S"}, {"frequency_cm-1": 319, "symmetry": "Ag", "kinetic_energy_and_motion": "S 93%; stretches Ta–S"}, {"frequency_cm-1": 329, "symmetry": "Ag", "kinetic_energy_and_motion": "S 92%; stretches Ta–S"}, {"frequency_cm-1": 331, "symmetry": "Ag", "kinetic_energy_and_motion": "S 85%, Ta 15%; stretches Ta–S"}, {"frequency_cm-1": 338, "symmetry": "Ag", "kinetic_energy_and_motion": "S 88%; stretches Ta–S"}, {"frequency_cm-1": 354, "symmetry": "Ag", "kinetic_energy_and_motion": "S 94%; stretches Ta–S"}, {"frequency_cm-1": 361, "symmetry": "Ag", "kinetic_energy_and_motion": "S 95%; stretches Ta–S"}, {"frequency_cm-1": 378, "symmetry": "Ag", "kinetic_energy_and_motion": "S 91%; stretches Ta–S"}, {"frequency_cm-1": 382, "symmetry": "Ag", "kinetic_energy_and_motion": "S 95%; stretches Ta–S"}, {"frequency_cm-1": 393, "symmetry": "Ag", "kinetic_energy_and_motion": "S 97%; stretches Ta–S"}, {"frequency_cm-1": 458, "symmetry": "Ag", "kinetic_energy_and_motion": "S 95%; stretches S–S"}, {"frequency_cm-1": 509, "symmetry": "Ag", "kinetic_energy_and_motion": "S 98%; stretches S–S"}], "optical_modes_by_where_symmetry_allows_them": {"Raman": "24Ag + 12Bg", "infrared": "11Au + 22Bu"}}, "structure": {"cell": {"a": 9.562, "b": 3.349, "c": 14.738, "beta": 107.68}, "sites": [["Ta", "2e", 0.0241, 0.25, 0.3815], ["Ta", "2e", 0.339, 0.25, 0.041], ["Ta", "2e", 0.3945, 0.25, 0.7023], ["S", "2e", 0.1265, 0.25, 0.5643], ["S", "2e", 0.4053, 0.25, 0.2238], ["S", "2e", 0.4612, 0.25, 0.9062], ["S", "2e", 0.5847, 0.25, 0.4159], ["S", "2e", 0.7706, 0.25, 0.2535], ["S", "2e", 0.7717, 0.25, 0.5995], ["S", "2e", 0.8251, 0.25, 0.0693], ["S", "2e", 0.8397, 0.25, 0.9315], ["S", "2e", 0.9344, 0.25, 0.7343]], "relaxed_in": "r²SCAN+rVV10", "starting_structure": "a measured one from the Crystallography Open Database"}, "ground_state": {"method": "r²SCAN+rVV10", "program": "dft", "energy_above_hull_meV_per_atom": 0, "magnetic_order": "none"}, "notes_on_the_results": {"notes": ["In r²SCAN+rVV10 the crystal has no gap, so any laser would be in resonance.", "In its harmonic spectrum, by frozen waves, a mode at Γ or on the zone's boundary is too soft, beside the calculation's noise, to be sure of its frequency or that it's real."]}, "run_times": {"this_property": ["r²SCAN+rVV10 finite-difference Γ-point phonons with their ground state (24 atoms, 216 k-points): 47 min on 16 vCPUs (AMD EPYC)."]}}